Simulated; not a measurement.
{"property": "binding of a point defect to a dislocation", "host": "SiC", "host_structure": "zinc-blende", "dislocation": "30° Shockley partial", "burgers_vector": "1/6⟨112⟩, 1.78 Å long", "line": "⟨110⟩", "glide_plane": "{111}", "core": "C core", "form": "glide set, with its core atoms paired along the line", "defect": "Fe in place of Si", "series": ["Substitutes for Si, and its vacancy, at the 30° Shockley partial (C core) in 3C-SiC, by defect", "Fe in place of Si at the dislocations of 3C-SiC, by dislocation"], "definition": "The defect's energy in the perfect crystal less that at its best place found at the core, each over the same cell without it, so that a positive value means attraction. The defect is defined by the atoms added and removed, and may take any shape. The main value has the Fermi level at the middle of each method's own gap, and on each side the charge that HSE06 makes stable there, among those found. The cores' own bands keep their filling.", "cell": "A periodic cell of 576 atoms, 12.3 Å long along the line, has two straight dislocations of opposite sign, joined by a ribbon of intrinsic stacking fault. Each lies 15 Å from the nearest other, and the cell was strained to cancel its mean stress, except along the line. The two cores are chemically unlike. One dislocation takes the defect.", "method": "Plane-wave PAW DFT in our DFT code, at 0 K, with no vibrations or spin–orbit coupling. Every run has a cutoff of 330 eV (the middle of its fade, and below the program's default for many elements) and Gaussian smearing of 0.01 eV. r²SCAN relaxed the structures, at its own lattice. The values in HSE06 and a dielectric-dependent r²SCAN hybrid (15.3% exact exchange, which is 1/ε∞ in r²SCAN) are single points on those. Each supercell's energy follows our DFT code's search for lower electronic states, magnetic ones included. The reference is a perfect supercell of 576 atoms with the same length along the line. Forces are under 0.02 eV/Å, at the k-point (¼, ¼, ¼). Charged cells have Kumagai and Oba's correction, with r²SCAN's static permittivity (a mean of 9.8), and the two cells are aligned by the potential at the atoms farthest from the cores. A charge counts only where our own test finds its carriers bound to the defect, and not spread through the cell or along a core. A carrier that only a hybrid's own relaxation would trap is missed.", "search": "At the core the learned potential PET-OMat made 67 relaxations, from unlike sites and from random leaps. At each charge of the main search another learned potential relaxed 47 starts. DFT relaxed 20 structures: the lowest of those and some sites picked for their strain or bonding, and at other charges its own lowest and some with a bond opened. The perfect crystal was searched likewise, with 5 in DFT.", "known_errors": "This kind of calculation missed its small check against measurements. In Si, r²SCAN binds neutral O 44% and neutral B 90% more strongly than measured, and neutral Au 53% more weakly, though measurements average over sites. A weaker check of sites, mostly against images of nitride alloys, passed with 9 of 10: in eight cases in GaN, AlN and diamond (four from one experiment) r²SCAN puts the solute on the observed side of the core, as its size alone would, and in GaN it picks the dislocation that gathers more Al, but not the one that gathers more Mg. Binding energies in other hosts, and the charge levels, are unchecked. In 15 repeats, a cell with 1.8 times the atoms changed r²SCAN's binding by 0.025 eV (3%) on average, and by up to 0.08 eV (20%) for a charged dopant in GaAs. In 5, a longer line changed it by 0.016 eV (1%) on average. In 29 random cases, two searches from different seeds, one twice as wide and neither with exchanges of atoms, gave main values within 0.05 eV in 25. For a vacancy and an interstitial in SiC they differed by 0.6 and 0.7 eV (19 and 66%). In 6 cases the energy at some charge differed by over 0.1 eV, so the other charges and the levels are less sure. On 67 bindings in 14 semiconductors, r²SCAN in VASP differed by 0.024 eV (2%) on average, and at most by 0.18 eV (43%), for Cu in InP. That leaves out five in which VASP ended in another spin state, and those in which it gave no value. In 58 tests of r²SCAN, PBEsol and RPBE on small cells, these settings gave forces within 0.5% of those at 600 eV with the default cores.", "charge": {"at_the_core": 0, "in_the_perfect_crystal": -1}, "binding_energy_eV": {"r²SCAN": 1.32, "HSE06": 1.21, "dielectric-dependent r²SCAN hybrid": 1.14}, "by_charge": {"+2": {"r²SCAN at the core": "changes the other dislocation's bonds, probably by passing carriers to it", "r²SCAN in the perfect crystal": "4 C at 1.88–1.89 Å, 2.0 μB"}, "+1": {"r²SCAN at the core": "changes the other dislocation's bonds, probably by passing carriers to it", "r²SCAN in the perfect crystal": "4 C at 1.88–1.89 Å, 1.0 μB"}, "0": {"r²SCAN in the perfect crystal": "4 C at 1.97 Å, 4.0 μB", "binding_eV": {"HSE06": 1.35}}, "−1": {"r²SCAN at the core": "4 C at 2.00–2.04 Å, 3.0 μB", "r²SCAN in the perfect crystal": "4 C at 2.00 Å, 5.0 μB", "binding_eV": {"r²SCAN": 0.9, "HSE06": 0.81}}, "−2": {"r²SCAN at the core": "4 C at 1.81–2.03 Å, 4.0 μB, but not stable while the clean core is neutral, so the core itself may hold these carriers", "r²SCAN in the perfect crystal": "leaves electrons in a band"}}, "charge_levels": {"about": "Transitions between the charges that count, in eV above the perfect crystal's valence edge, so with no shallow, hydrogen-like ones. HSE06 has only the charges that r²SCAN makes stable in or near its gap, at the core or in the crystal. The core's are given only within the window in which the clean core stays neutral, as judged by the clean array's bands and by opening a bond to trap two carriers.", "HSE06": {"crystal's_gap": 2.23, "in_the_perfect_crystal": {"+2/+1": 0.12, "+1/0": 0.57, "0/−1": 0.97}, "window": [0.53, 2.23], "at_the_core": {"0/−1": 1.52}, "binding_eV_with_the_Fermi_level_at_the_window's_ends": [1.32, 0.8]}}, "by_place": {"about": "r²SCAN's binding at each unlike place that it relaxed, with the charge 0 there and in the perfect crystal.", "columns": ["x from the core's middle (Å)", "y", "the clean site's volume (% over the crystal's)", "nearest atoms", "binding (eV)"], "rows": [[1.4, 0.2, 10.7, "4 C at 1.97–2.03 Å"], [-1.7, 0.2, 10.6, "4 C at 1.99–2.01 Å"], [-0.2, -2.3, 0.4, "4 C at 1.92–2.00 Å"], [1.5, "4 C at 1.91–1.99 Å"], [0.7, -4.9, -3.4, "4 C at 1.88–1.97 Å"], [-6.4, -7.3, 0.1, "4 C at 1.96–1.97 Å", 0.02, "between the dislocations"]]}, "structures_in_r²SCAN": {"about": "Of the main states. Atoms are given in Å from the guest, with z along the line, and at the core y normal to {111}. The crystal's nearest neighbours are 1.89 Å apart. A Löwdin charge depends on its basis, and suits only a comparison of the two places.", "clean_core": {"period_ang": 6.16, "in_6.16_ang_of_line": {"rings_of_3_4_5_or_7_atoms": {"5": 3}, "atoms_without_their_four_usual_neighbours": {"C bonded to 1 C and 3 Si": 2}}, "shortest_and_longest_bonds_ang": {"Si–C": [1.81, 1.98], "C–C": [1.74, 1.74]}, "least_and_greatest_bond_angle_deg": [89, 128]}, "at_the_core": {"ang_from_the_core's_middle": 1.4, "side": "level with its middle", "clean_site's_Voronoi_volume_percent_over_the_crystal's": 10.7, "clean_site's_neighbours": {"C": 4}, "electron's_potential_energy_at_the_clean_site_over_the_far_atoms'_eV": -0.25, "nearest_atoms": "4 C at 1.97–2.03 Å", "ang_off_its_site": 0.04, "host_atoms_that_moved_over_0.3_bonds": 0, "Lowdin_charge_e": 1.31, "moment_added_to_the_cell_muB": 4.0, "guest's_Hirshfeld_moment_muB": 3.22, "atoms": ["Fe 0.00 0.00 0.00", "C 1.07 -0.69 1.51", "C 0.97 -0.57 -1.65", "C -0.19 1.94 -0.47", "C -1.58 -0.73 1.05", "Si -1.11 2.50 1.03", "Si 0.09 0.00 2.93", "Si -1.54 -2.52 0.33", "Si 1.64 2.54 -0.37", "Si 1.07 -2.44 -1.48", "Si 2.75 0.04 1.36", "C -1.56 -0.76 2.68", "Si 1.10 -2.54 1.60", "Si 2.72 0.06 -1.70", "Si -3.18 0.07 0.59", "Si 0.12 0.04 -3.24", "C -0.12 1.88 2.65", "C -0.70 -3.03 -1.33"]}, "in_the_perfect_crystal": {"nearest_atoms": "4 C at 2.00 Å", "ang_off_its_site": 0.0, "host_atoms_that_moved_over_0.3_bonds": 0, "Lowdin_charge_e": 1.36, "moment_added_to_the_cell_muB": 5.0, "guest's_Hirshfeld_moment_muB": 3.64, "charge_correction_eV": 0.09, "atoms": ["Fe 0.00 0.00 0.00", "C 0.94 -0.67 -1.63", "C 0.94 -0.67 1.63", "C -1.89 -0.67 0.00", "C 0.00 2.00 0.00", "Si 0.01 -0.01 3.08", "Si 0.01 -0.01 -3.08", "Si -1.79 -2.51 0.00", "Si -2.67 -0.01 -1.53", "Si -2.67 -0.01 1.53", "Si -0.88 2.52 1.53", "Si -0.88 2.52 -1.53", "Si 1.77 2.52 0.00", "Si 0.90 -2.51 1.55", "Si 0.90 -2.51 -1.55", "Si 2.67 -0.01 -1.55", "Si 2.67 -0.01 1.55"]}}, "run_times": ["r²SCAN relaxation of the host alone in the dipole's cell, with a search for lower electronic states, in our DFT code (576 atoms): 290 s on 16 vCPUs (AMD EPYC).", "a search of a defect's sites and shapes, with the learned potential PET-OMat, 2 runs (576 atoms): 177 to 178 s each on 16 vCPUs (Intel Xeon).", "r²SCAN relaxation of the defect in the dipole's cell, with a search for lower electronic states, in our DFT code, 20 runs (576 atoms): 37 to 93 s each on one H100.", "relaxations with a learned potential, and not DFT, 10 runs (576 atoms): 5 to 13 s each on one shared H100.", "r²SCAN relaxation of the host after the guest has left, in the dipole's cell, with a search for lower electronic states, in our DFT code (576 atoms): 21 s on one H100.", "HSE06 single point of the defect in the dipole's cell, with a search for lower electronic states, in our DFT code, 2 runs (576 atoms): 65 to 113 s each on one H100.", "HSE06 single point of the host alone in the dipole's cell, with a search for lower electronic states, in our DFT code (576 atoms): 27 s on one H200.", "r²SCAN relaxation of carriers that the clean core traps, in the dipole's cell, with a search for lower electronic states, in our DFT code, 2 runs (576 atoms): 24 to 25 s each on one H100.", "HSE06 single point of carriers that the clean core traps, in the dipole's cell, with a search for lower electronic states, in our DFT code (576 atoms): 36 s on one H100.", "dielectric-dependent r²SCAN hybrid single point of the defect in the dipole's cell, with a search for lower electronic states, in our DFT code (576 atoms): 109 s on one H100.", "dielectric-dependent r²SCAN hybrid single point of the host alone in the dipole's cell, with a search for lower electronic states, in our DFT code (576 atoms): 38 s on one H200.", "r²SCAN relaxation of the host alone in the perfect supercell, with a search for lower electronic states, in our DFT code (576 atoms): 245 s on 16 vCPUs (AMD EPYC).", "r²SCAN relaxation of the defect in the perfect supercell, with a search for lower electronic states, in our DFT code, 5 runs (576 atoms): 29 to 78 s each on one H100.", "HSE06 single point of the defect in the perfect supercell, with a search for lower electronic states, in our DFT code, 4 runs (576 atoms): 55 to 153 s each on one H100.", "HSE06 single point of the host alone in the perfect supercell, with a search for lower electronic states, in our DFT code (576 atoms): 29 s on one H200.", "dielectric-dependent r²SCAN hybrid single point of the defect in the perfect supercell, with a search for lower electronic states, in our DFT code (576 atoms): 94 s on one H100.", "dielectric-dependent r²SCAN hybrid single point of the host alone in the perfect supercell, with a search for lower electronic states, in our DFT code (576 atoms): 36 s on one H200."]}